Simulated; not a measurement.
{"material": "amorphous As₄₇Ge₁₃Se₄₀", "nominal_atomic_percent": {"As": 47.0, "Ge": 13.0, "Se": 40.0}, "how_its_cells_were_made": "A learned potential (a NEP) cooled 6 melts of about 100 atoms (starting temperature 1200 K) at 0.7 K/ps, under 0.3 GPa, and another, PET-MAD, annealed them. VASP, in r²SCAN+rVV10 without spin, then relaxed each glass's atoms and volume at 0 K. The melts were cooled under a load, which was chosen to bring six trial glasses near their measured densities. So fast a quench leaves more disorder than a real glass has, and the composition may really crystallise or unmix.", "cells": 6, "density": {"method": "The volume that VASP's r²SCAN+rVV10 gave after the learned potential's quench.", "known_error": "It was about 4% under the measured density in 32 chalcogenide glasses and films.", "g_per_cm3": 4.48}, "thermal_conductivity": {"method": "Calculated by the harmonic theory of Allen and Feldman, in r²SCAN+rVV10 without spin, by our plane-wave PAW DFT code. That relaxed each cell's atoms again at its volume, to 0.003 eV/Å, and found its force constants by perturbation theory, at 300 eV and Γ. They were interpolated to 4×4×4 wavevectors, with the long-ranged forces of the Born charges. Those forces are left out in cells 5 and 6, where the filled and empty levels at that k-point, which may be a defect's, lie within 0.5 eV, and the levels there are smeared by 0.05 eV. A mode's diffusivity sums its couplings to the others by the heat flux, and we gave that sum's delta function a Gaussian's standard deviation of 0.41 to 0.45 meV, which is four spacings of the lower half of the modes. The modes have Bose–Einstein statistics, and the structure is frozen at every temperature. Anharmonicity, the long free paths of sound waves, any electrons' heat and a film's interfaces are left out.", "known_error": "It usually reads low, and it failed its check on changes. For about 35 chalcogenide glasses and films at room temperature, it gave a median of about 0.75 of the measured value, and 0.6 to 1.15 for eight in ten. Most bulk selenides read about 0.7, as did Ge₂Sb₂Te₅, the best-measured film, while one laboratory's films and two Te-rich glasses mostly read high. It followed the changes among bulk Ge–Ga–Se glasses, but among like tellurides it did worse than assuming none. Other temperatures are unchecked, and many such glasses soften or crystallise below 600 K.", "numerical_tests": "In tests on about ten chalcogenide cells, another k-point moved the value at 300 K by up to 4%, and the recommended 500 eV by about 1% at most. Leaving out the Born charges' forces lowered it by 2 to 6%. VASP's force constants, with our own sum, gave 7% more in one cell. Twice the atoms moved GeSe₂'s by −1 ± 3%.", "at_300_k_w_per_m_k": 0.152, "its_standard_error_over_the_cells": 0.005, "by_cell_at_300_k_w_per_m_k": {"1": 0.169, "2": 0.135, "3": 0.14, "4": 0.149, "5": 0.158, "6": 0.161}, "thermal_diffusivity_at_300_k_mm2_per_s": 0.11, "by_temperature_w_per_m_k": {"100 K": 0.136, "150 K": 0.145, "200 K": 0.149, "250 K": 0.151, "300 K": 0.152, "400 K": 0.153, "500 K": 0.154, "600 K": 0.154}}, "minimum_thermal_conductivity": {"method": "Cahill and Pohl's formula, for comparison, with the speeds of sound from Voigt's averages of VASP's r²SCAN+rVV10 elastic constants. For those a learned potential proposed how the ions follow a strain.", "known_error": "It reads high. For about 35 chalcogenides, the value at 300 K was a median 1.3 times the measured one, and 1.1 to 2.1 for eight in ten. Such cells' Young's moduli average about 14% under the measured ones, so the speeds are probably a little low.", "longitudinal_and_transverse_speeds_km_per_s": [2.42, 1.31], "at_300_k_w_per_m_k": 0.3, "at_high_temperature_w_per_m_k": 0.3}, "thermodynamics": {"method": "Our harmonic sums over the same r²SCAN+rVV10 modes of our DFT code, at constant volume.", "known_error": "They weren't checked against measurements. They leave out anharmonicity, expansion, the glass transition and the configurational entropy.", "heat_capacity_j_per_g_k": {"100 K": 0.221, "150 K": 0.267, "200 K": 0.29, "250 K": 0.302, "300 K": 0.309, "400 K": 0.317, "500 K": 0.321, "600 K": 0.323}, "vibrational_entropy_at_300_k_j_per_k_and_mole_of_atoms": 39.5, "zero_point_energy_mev_per_atom": 27.9}, "vibrations": {"method": "Our sums over the same harmonic r²SCAN+rVV10 modes and Allen–Feldman diffusivities of our DFT code, with the cells pooled. A participation ratio is 1 where all atoms share a mode's energy equally.", "known_error": "They weren't checked against measurements. In four cells of various glasses, VASP's wavenumbers agreed within about 5 cm⁻¹ (root mean square). So small a cell describes the lowest band poorly, and overstates a localised mode's participation ratio.", "columns": ["per cent of the modes", "their mean diffusivity in mm²/s", "per cent of the conductivity at 300 K", "their mean participation ratio at Γ", "per cent of the infrared intensity at Γ, by the Born charges of cells 1, 2, 3 and 4"], "by_wavenumber_per_cm": {"0 to 20": [2.0, 0.515, 9.7, 0.36, 0.3], "20 to 40": [7.3, 0.295, 20.8, 0.46, 1.4], "40 to 60": [9.4, 0.217, 19.6, 0.46, 1.7], "60 to 80": [10.1, 0.17, 16.4, 0.45, 3.6], "80 to 100": [9.8, 0.132, 12.4, 0.45, 3.9], "100 to 120": [8.3, 0.103, 8.0, 0.42, 3.5], "120 to 140": [5.8, 0.064, 3.5, 0.32, 2.9], "140 to 160": [2.7, 0.027, 0.7, 0.17, 2.7], "160 to 180": [1.6, 0.013, 0.2, 0.08, 2.8], "180 to 200": [4.3, 0.014, 0.6, 0.11, 5.8], "200 to 220": [6.1, 0.019, 1.0, 0.13, 12.8], "220 to 240": [10.5, 0.026, 2.4, 0.2, 18.9], "240 to 260": [10.9, 0.033, 3.1, 0.22, 17.0], "260 to 280": [6.7, 0.023, 1.3, 0.15, 10.0], "280 to 300": [3.4, 0.015, 0.4, 0.07, 8.1], "300 to 320": [1.0, 0.003, 0.0, 0.04, 3.7], "320 to 340": [0.1, 0.008, 0.0, 0.02, 0.9]}}, "dielectric_response": {"method": "Perturbation theory in r²SCAN+rVV10 by our DFT code, on one shifted k-point, with the ions' part from the harmonic modes at Γ. One soft mode can dominate that part in a cell, so these are medians over cells 1, 2, 3 and 4.", "known_error": "These weren't checked against measurements, and defect levels in a quenched cell's gap can inflate them. In 99 chalcogenide cells the electronic constant was a median 6% above that of a method in VASP, and the static one 9%. In cells 1, 2 and 4, the program warned that the k-points may be too few for this response.", "electronic_dielectric_constant": 9.19, "static_dielectric_constant": 13.5, "mean_born_charges_e": {"As": 0.5, "Ge": 2.24, "Se": -1.31}}, "run_times": ["r²SCAN+rVV10 relaxation, perturbation theory with a field and Allen–Feldman sums in our DFT code, 4 runs (98 to 102 atoms): 969 to 1,183 s each on 16 vCPUs (AMD EPYC).", "r²SCAN+rVV10 relaxation, perturbation theory and Allen–Feldman sums in our DFT code, 2 runs (98 to 102 atoms): 806 to 833 s each on 16 vCPUs (AMD EPYC)."]}